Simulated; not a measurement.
{"reaction": "TaCl4(OiPr) → TaCl3(OiPr) + Cl", "what": "Loss of Cl from tetrachloro(isopropoxo)tantalum as a radical, in the gas", "ligands": {"OiPr": "isopropoxo"}, "about": "Each species is calculated as one uncharged molecule in vacuum, in its lowest form found, whatever its form in a real solid, liquid or vapour. Molecules are chosen to fill series, and some have never been made.", "series": ["Loss of Cl from TaCl4Z as a radical, in the gas", "Loss of Cl from TaClₙ(OiPr)₅₋ₙ as a radical, in the gas"], "method": {"program": "The DFT code, in Gaussian basis sets, with all electrons and scalar relativity (X2C).", "structures": "Shapes, conformers and spins were searched with the learned potential OrbMol-v2. The lowest few of each spin were then relaxed in PBE0-D3(BJ), which also gave the harmonic vibrations. That used x2c-TZVPPall on C and H, and the energies' basis on other atoms.", "energies": "Single points on those structures, each with a search for lower electronic states, in x2c-TZVPPall (quadruple zeta from K on) with added diffuse functions, and with no counterpoise correction. Open shells are unrestricted, and so is a singlet where that lowers it. Each species has the spin that is lowest in ωB97M-V, which is the main method. ωB97M(2) is a double hybrid. Its second-order term can fail badly for a partly filled d shell, above all in the first row.", "CCSD(T)": "On restricted Hartree–Fock orbitals, in x2c-TZVPPall, plus MP2's change on going to x2c-QZVPPall with added diffuse functions. Hf to Hg instead have cc-pwCVTZ-PP and cc-pwCVQZ-PP, with core potentials. The valence is correlated, with any shells just under it, and the rest is frozen. It isn't extrapolated to a complete basis.", "thermal_terms": "An ideal gas at 1 bar, of rigid rotors with PBE0-D3(BJ)'s unscaled harmonic vibrations. The entropy of modes under about 100 cm⁻¹ is damped by Grimme's formula. Only one conformer counts, so entropies and free energies of floppy molecules are rough. All the methods share these terms, and the spin–orbit shift.", "charges_and_bond_orders": "Intrinsic charges and spin populations come from the DFT code's own form of intrinsic atomic orbitals, and bond orders are Wiberg–Mayer indices in similar orbitals.", "spin_orbit_coupling": "Its shift is that of self-consistent two-component PBE0, in a triple-zeta basis with spin–orbit core potentials on heavy atoms. A light degenerate radical has its first-order lowering instead, and a free F, Cl or Br atom has its hydride's shift plus that lowering (an atom's from the DFT code's built-in PBE atom)."}, "check_against_measurements": "On 30 measured transition metals' bond enthalpies (nearly all to F, Cl or methyl, and none of them to Zr or Hf), ωB97M-V is off by a mean of 18 kJ/mol (4.8%), and passes the marks that were set beforehand. Its changes between like molecules are 23% off, and 47 of the 49 clear ones have the right sign. The other methods' mean errors are PBE0-D3(BJ) 3.7%, r²SCAN-D4 6.2%, ωB97M(2) 5.3%, CCSD(T) 3.8% on 25. CCSD(T)'s leaves out 1 case with a free Cu atom or opposed spins, withheld by a rule made after this check showed that such values can be far off.", "check_of_the_search": "Of 139 random reactions that were searched again, with 2.5 times the effort and other random starts, 0 of 263 species and 2 of 32 saddles came out over 4 kJ/mol lower. The largest fall in a barrier was 41 kJ/mol (13%). The reaction enthalpies moved by a mean of 0.1 kJ/mol (0.04%). That leaves out 1 whose repeat hadn't ended.", "products_less_reactants": {"enthalpy_at_298_K_kJ_per_mol": {"ωB97M-V": 372.3, "PBE0-D3(BJ)": 379.2, "r²SCAN-D4": 389.0, "ωB97M(2)": 381.9, "CCSD(T)": 377.1}, "agreement": "The 5 values agree on its sign. They span 17 kJ/mol, or 4% of ωB97M-V's.", "its_parts_kJ_per_mol": {"ωB97M-V electronic energy": 380.5, "spin–orbit shift": -5.8, "PBE0-D3(BJ) zero-point energy": -4.4, "heating to 298 K": 2.1}, "PBE0-D3(BJ)_entropy_at_298_K_J_per_mol_K": 150, "ωB97M-V_Gibbs_energy_at_1_bar_kJ_per_mol": {"298 K": 328, "500 K": 297, "700 K": 266}, "D3(BJ)_dispersion's_part_of_PBE0's_value_kJ_per_mol": 9.9}, "the_broken_bond_in_PBE0-D3(BJ)": {"ligand": "Cl", "distances_Å": {"Ta–Cl": 2.344}, "bond_order": 0.86, "relaxed_force_constant_N_per_m": 198, "ligand's_intrinsic_charge_e": -0.37, "ligand's_Bader_charge_e": -0.59, "electronic_energy_to_part_the_unrelaxed_fragments_kJ_per_mol": 465, "their_relaxation_afterwards_kJ_per_mol": {"the rest": -78, "the ligand": 0}}, "ceilings_on_the_rate": {"method": "A rough ceiling, as no path was searched: the equilibrium constant, times the rate at which the two products would rejoin if every collision of hard spheres 5 Å across did so, and at most kT/h. A barrier to rejoining, a change of spin or the need to line up makes the real rate lower, perhaps by powers of ten. It's the forward rate alone, in the high-pressure limit, so a small molecule at a reactor's pressure can be far slower, and a surface far faster. The rates aren't checked against measurements, and an error of 10 kJ/mol changes one 8-fold at 300 °C. The methods share their entropies, whose error can be tenfold too, and isn't in the spread.", "200 °C": {"log10_of_the_rate_per_s": {"ωB97M-V": -23.4, "PBE0-D3(BJ)": -24.2, "r²SCAN-D4": -25.2, "ωB97M(2)": -24.5, "CCSD(T)": -23.9}, "spread_across_methods_in_powers_of_ten": 1.8, "in_ωB97M-V": {"set_by": "the products' parting", "ΔH_kJ_per_mol": 372, "log10_of_the_prefactor_of_exp(−ΔH/RT)_per_s": 17.7}}, "300 °C": {"log10_of_the_rate_per_s": {"ωB97M-V": -16.3, "PBE0-D3(BJ)": -16.9, "r²SCAN-D4": -17.8, "ωB97M(2)": -17.1, "CCSD(T)": -16.7}, "spread_across_methods_in_powers_of_ten": 1.5, "in_ωB97M-V": {"set_by": "the products' parting", "ΔH_kJ_per_mol": 372, "log10_of_the_prefactor_of_exp(−ΔH/RT)_per_s": 17.6}}, "400 °C": {"log10_of_the_rate_per_s": {"ωB97M-V": -11.2, "PBE0-D3(BJ)": -11.8, "r²SCAN-D4": -12.5, "ωB97M(2)": -12.0, "CCSD(T)": -11.6}, "spread_across_methods_in_powers_of_ten": 1.3, "in_ωB97M-V": {"set_by": "the products' parting", "ΔH_kJ_per_mol": 372, "log10_of_the_prefactor_of_exp(−ΔH/RT)_per_s": 17.6}}}, "species": [{"species": "TaCl4(OiPr)", "name": "tetrachloro(isopropoxo)tantalum", "formula": "C3H7Cl4OTa", "spin": "singlet", "starts_relaxed": {"by the learned potential": 32, "by DFT, until clearly higher": 4}, "in_PBE0-D3(BJ)": {"bonds_to_the_centre": [{"ligand": "Cl", "count": 1, "distances_Å": {"Ta–Cl": 2.344}, "bond_order": 0.86, "relaxed_force_constant_N_per_m": 198, "ligand's_intrinsic_charge_e": -0.37}, {"ligand": "Cl", "count": 2, "distances_Å": {"Ta–Cl": 2.291}, "bond_order": 0.98, "relaxed_force_constant_N_per_m": 232, "ligand's_intrinsic_charge_e": -0.3}, {"ligand": "Cl", "count": 1, "distances_Å": {"Ta–Cl": 2.328}, "bond_order": 0.9, "relaxed_force_constant_N_per_m": 216, "ligand's_intrinsic_charge_e": -0.34}, {"ligand": "OiPr", "count": 1, "distances_Å": {"Ta–O": 1.809}, "bond_order": 1.23, "relaxed_force_constant_N_per_m": 481, "ligand's_intrinsic_charge_e": -0.13}], "angles_degrees": {"Cl–Ta–Cl": [89, 90, 127, 177], "Cl–Ta–O": [90, 94, 116, 117]}, "centre's_charge_e": {"intrinsic": 1.44, "Bader": 2.71}, "dipole_moment_D": 4.17, "highest_filled_level_eV": -8.57, "orbital_gap_eV": 5.44, "zero_point_energy_kJ_per_mol": 271.7, "entropy_at_298_K_J_per_mol_K": 499, "strongest_harmonic_infrared_bands_[cm⁻¹,km/mol]": [[357, 166], [394, 128], [1058, 332], [1136, 303], [3146, 44]], "atoms_Å": "Ta 0.000 0.000 0.000; Cl 1.015 1.774 1.147; Cl -0.750 -0.801 2.011; Cl -0.925 -1.850 -1.068; Cl 2.015 -0.445 -0.995; C -1.341 2.812 -2.568; C -1.547 2.505 -1.104; C -2.989 2.587 -0.662; O -1.074 1.180 -0.852; H -0.289 2.720 -2.840; H -1.662 3.833 -2.777; H -1.925 2.131 -3.188; H -0.922 3.158 -0.485; H -3.362 3.601 -0.813; H -3.606 1.900 -1.244; H -3.085 2.338 0.395"}}, {"species": "TaCl3(OiPr)", "name": "trichloro(isopropoxo)tantalum", "formula": "C3H7Cl3OTa", "spin": "doublet", "⟨S²⟩_in_ωB97M-V": 0.752, "starts_relaxed": {"by the learned potential": 24, "by DFT, until clearly higher": 3}, "in_PBE0-D3(BJ)": {"bonds_to_the_centre": [{"ligand": "Cl", "count": 3, "distances_Å": {"Ta–Cl": 2.291}, "bond_order": 0.98, "relaxed_force_constant_N_per_m": 249, "ligand's_intrinsic_charge_e": -0.34}, {"ligand": "OiPr", "count": 1, "distances_Å": {"Ta–O": 1.835}, "bond_order": 1.17, "relaxed_force_constant_N_per_m": 475, "ligand's_intrinsic_charge_e": -0.2}], "angles_degrees": {"Cl–Ta–Cl": [99, 100, 129], "Cl–Ta–O": [101, 132]}, "centre's_charge_e": {"intrinsic": 1.24, "Bader": 2.3}, "centre's_intrinsic_spin_population": 0.93, "dipole_moment_D": 4.19, "highest_filled_level_eV": -5.39, "orbital_gap_eV": 3.16, "zero_point_energy_kJ_per_mol": 267.2, "entropy_at_298_K_J_per_mol_K": 484, "strongest_harmonic_infrared_bands_[cm⁻¹,km/mol]": [[375, 56], [385, 155], [1041, 181], [1159, 329], [3139, 47]], "atoms_Å": "Ta 0.000 0.000 0.000; Cl 0.028 -2.185 0.686; Cl -1.319 1.715 0.748; Cl 2.024 0.672 0.850; C 0.932 0.506 -3.449; C -0.372 -0.190 -3.130; C -0.420 -1.620 -3.620; O -0.594 -0.187 -1.726; H 1.080 0.550 -4.529; H 0.935 1.526 -3.062; H 1.773 -0.036 -3.010; H -1.206 0.375 -3.560; H 0.399 -2.198 -3.187; H -0.326 -1.646 -4.707; H -1.362 -2.092 -3.341"}}, {"species": "Cl", "name": "chlorine atom", "formula": "Cl", "smiles": "[Cl]", "spin": "doublet", "⟨S²⟩_in_ωB97M-V": 0.752}], "run_times": ["search over shapes, conformers and spins, with the learned potential OrbMol-v2, 2 runs (15 to 16 atoms): 55 to 86 s each on 4 vCPUs (AMD EPYC).", "PBE0-D3(BJ) relaxations and vibrations, in the DFT code, 2 runs (15 to 16 atoms): 799 to 1,617 s each on 8 vCPUs (AMD EPYC).", "single points in four functionals, with PBE0's charges and bond orders, in the DFT code, 2 runs (15 to 16 atoms): 141 to 365 s each on 8 vCPUs (AMD EPYC).", "PBE0-D3(BJ) relaxations and vibrations, in the DFT code (1 atoms): 5 s on 4 vCPUs (Intel Xeon).", "single points in four functionals, with PBE0's charges and bond orders, in the DFT code (1 atoms): 7 s on 4 vCPUs (Intel Xeon).", "PBE0 single points without and with spin–orbit coupling, in the DFT code, 2 runs (15 to 16 atoms): 29 to 126 s each on 8 vCPUs (AMD EPYC).", "CCSD(T) in a triple-zeta basis, and MP2 in a quadruple-zeta one, in the DFT code (16 atoms): 649 s on 32 vCPUs (AMD EPYC).", "CCSD(T) in a triple-zeta basis, and MP2 in a quadruple-zeta one, in the DFT code (15 atoms): 59 s on one H200.", "PBE0 single points without and with spin–orbit coupling, in the DFT code (2 atoms): 3 s on 4 vCPUs (AMD EPYC).", "CCSD(T) in a triple-zeta basis, and MP2 in a quadruple-zeta one, in the DFT code (1 atoms): 4 s on 4 vCPUs (AMD EPYC).", "PBE0-D3(BJ) single points of the two unrelaxed fragments, in the DFT code (15 atoms): 53 s on 8 vCPUs (AMD EPYC)."]}